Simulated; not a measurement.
{"formula": "Na5SnP3", "space_group": "P2_1/c", "property": "band gap", "method": {"name": "HSE06, without phonons or spin–orbit coupling, but for the values that name the coupling", "program": "dft", "known_error": "In our tests on 150 semiconductors to which it gave 1 to 4 eV, HSE06 missed the measured gap by 0.3 eV on average, and was up to about 1 eV too narrow in ionic ones."}, "notes": ["The change that spin–orbit coupling makes to the gap is from HSE06 made self-consistent with it."], "values": {"band_gap_eV": 1.74, "gap_type": "direct", "valence_top_at": "Γ", "conduction_bottom_at": "Γ", "least_direct_gap_eV": 1.74, "band_gap_with_spin_orbit_eV": 1.74, "least_direct_gap_with_spin_orbit_eV": 1.74}, "structure": {"cell": {"a": 8.275, "b": 7.417, "c": 15.613, "beta": 121.54}, "sites": [["Na", "4e", 0.0037, 0.1611, 0.0817], ["Na", "4e", 0.092, 0.0028, 0.761], ["Na", "4e", 0.2545, 0.5202, 0.0887], ["Na", "4e", 0.3158, 0.6437, 0.7426], ["Na", "4e", 0.41, 0.0383, 0.0883], ["Sn", "4e", 0.3374, 0.1468, 0.4105], ["P", "4e", 0.0604, 0.2334, 0.9175], ["P", "4e", 0.3368, 0.703, 0.9295], ["P", "4e", 0.3597, 0.2441, 0.2633]], "relaxed_in": "r²SCAN", "starting_structure": "a measured one from the Crystallography Open Database"}, "ground_state": {"method": "r²SCAN", "program": "dft", "energy_above_hull_meV_per_atom": 0, "band_gap_eV": 1.54, "band_gap_with_spin_orbit_eV": 1.54, "magnetic_order": "none"}, "run_times": {"this_property": ["HSE06 single point with band energies (36 atoms, 12 k-points, bands at 7 k-points): 44 s on 32 vCPUs (AMD EPYC).", "HSE06 single point (36 atoms, 8 k-points): 14 s on 32 vCPUs (AMD EPYC).", "HSE06+SOC single point (36 atoms, 8 k-points): 67 s on 32 vCPUs (AMD EPYC).", "Together these used 67 vCPU-minutes."]}}